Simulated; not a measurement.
{"formula": "BiNbO4", "space_group": "Pnna", "property": "orbital make-up of the electronic states", "method": {"name": "r²SCAN, with Löwdin's projections of the states", "program": "our DFT code", "known_error": "In our tests on 61 crystals, our DFT code and VASP agreed within 0.05 eV on a centre and 1 point on a share nine times in ten, but another choice of orbitals often changes a share by 10 to 60% of itself, and typically moves a centre by 0.1 eV, or by 0.3 for an early metal's d and 0.7 for a metal's p."}, "notes": ["Our DFT code projects the states on free atoms' orbitals, made orthogonal by Löwdin's method, and our own script averages over energy, so counts and shares are approximate.", "A shell's centre is the mean energy of the middle 80% of its filled states, over all its element's atoms, and its marks are the means around their 10% and 90% points. Its count includes its share of the bonds, so a formally empty shell has one too.", "What a shell has below the lowest energy that is counted, as in the 2s bands of N, O and F, is left out, so its count can be short.", "Energies are from the valence-band top, and states are counted down to −12 eV, or −17 for Bi 6s. A shell may have gaps between its marks, so its centre is a mean and needn't be a level. Weight in a distant band can pull a mark far out, and the centre too.", "The shares of the highest filled and the lowest empty state are means over any states that are degenerate with them. Those within 0.3 eV can differ, since a flatter band nearby can outweigh that state.", "The rest of the states lies in shells that aren't named, such as most elements' outer s, or in no orbital, as between the atoms. Most metals' empty p shells aren't projected on, so their neighbours' counts and shares take in part of that weight.", "These states are calculated without spin–orbit coupling, which would split Bi 6p.", "The remaining notes are on the crystal's structure and ground state.", "With spin–orbit coupling a gap in r²SCAN is usually too narrow, so it needn't be nearer the real one than the gap without."], "values": {"filled_shells": {"Bi 6s": {"electrons_per_atom": 1.7, "centre_eV": -7.82, "lower_mark_eV": -9.8, "upper_mark_eV": -1.0}, "Bi 6p": {"electrons_per_atom": 1.3, "centre_eV": -3.37, "lower_mark_eV": -5.0, "upper_mark_eV": -1.0}, "Nb 4d": {"electrons_per_atom": 2.5, "centre_eV": -3.5, "lower_mark_eV": -4.9, "upper_mark_eV": -1.6}, "O 2p": {"electrons_per_atom": 4.9, "centre_eV": -2.28, "lower_mark_eV": -4.7, "upper_mark_eV": -0.6}}, "shares_within_0.3_eV_of_the_valence_band_top_percent": {"O 2p": 86, "Bi 6s": 7, "Bi 6p": 4, "Nb 4d": 1, "the rest": 2}, "shares_within_0.3_eV_of_the_conduction_band_bottom_percent": {"Nb 4d": 59, "Bi 6p": 21, "O 2p": 12, "Bi 6s": 1, "the rest": 7}, "shares_of_the_highest_filled_state_percent": {"O 2p": 95, "Bi 6s": 2, "Bi 6p": 1, "the rest": 1}, "shares_of_the_lowest_empty_state_percent": {"Nb 4d": 41, "Bi 6p": 38, "O 2p": 9, "Bi 6s": 1, "the rest": 11}}, "structure": {"cell": {"a": 5.709, "b": 11.725, "c": 5.017}, "sites": [["Bi", "4c", 0.25, 0, 0.2183], ["Nb", "4d", 0.6514, 0.25, 0.25], ["O", "8e", 0.0826, 0.0985, 0.914], ["O", "8e", 0.1426, 0.6943, 0.0041]], "relaxed_in": "r²SCAN", "starting_structure": "a measured one from the Crystallography Open Database"}, "ground_state": {"method": "r²SCAN", "program": "our DFT code", "energy_above_hull_meV_per_atom": 0, "magnetic_order": "none"}, "notes_on_the_results": {"notes": ["The remaining notes are on the crystal's structure and ground state.", "Without spin–orbit coupling, a wide gap in r²SCAN of an oxide of Bi is typically within about 10% of the measured edge of absorption."]}, "run_times": {"this_property": ["Our DFT code, r²SCAN single point with density of states (24 atoms, 75 k-points, 550-point k-mesh for the density of states): 32 s on 16 vCPUs (AMD EPYC)."]}}